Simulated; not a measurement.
{"formula": "Sn4GeSe5", "space_group": "I4", "property": "phonon spectrum", "method": {"name": "harmonic phonons by finite displacements in r²SCAN+rVV10", "program": "Our DFT code for the forces and phonopy 4.13 for the interpolation, with our own scripts for the force constants and sums", "known_error": "In our tests of r²SCAN, 11 of 136 crystals with a measured structure had an imaginary mode, and in 7 crystals whose lowest mode was at 20i to 73i cm⁻¹, VASP's lay within 9 cm⁻¹ of it."}, "notes": ["The force constants are from frozen waves at 4 distinct wavevectors, on a superlattice that is at least 11 Å across.", "The LO–TO splitting is from Born charges and ε∞ found by perturbation theory in our DFT code with r²SCAN.", "The optical frequencies at Γ are without the shift of the longitudinal modes.", "The zone's boundary is listed only where a wave doubles the cell.", "The dispersion's lines are in the reciprocal axes of the conventional cell, and run from Γ up to the wave that doubles the primitive cell. A point with * is interpolated, which is least sure for the lowest branches, and can make a real mode imaginary. At ζ = 0 the longitudinal modes have their shift for that direction. A mode with * that lies below the lowest calculated one may be the interpolation's own error.", "A negative frequency is an imaginary one.", "Wavevectors q are in the reciprocal axes of the conventional cell. After ≡ comes the shortest equivalent one.", "The values leave out spin–orbit coupling.", "The remaining notes are on the crystal's structure and ground state.", "With spin–orbit coupling a gap in r²SCAN+rVV10 is usually too narrow, so it needn't be nearer the real one than the gap without."], "caution": "Some of these results are doubtful; see the notes after them.", "structure": {"cell": {"a": 9.36, "c": 5.984}, "sites": [["Sn", "8c", 0.1005, 0.3005, 0], ["Ge", "2a", 0, 0, 0.4804], ["Se", "2a", 0, 0, 0.0498], ["Se", "8c", 0.099, 0.2902, 0.525]], "relaxed_in": "r²SCAN+rVV10", "starting_structure": "a calculated one from the Alexandria database"}, "values": {"has_imaginary_modes": true, "most_imaginary_frequency_cm-1": -32, "most_imaginary_at": "Γ", "highest_frequency_cm-1": 187, "optical_frequencies_at_gamma_cm-1": [-32, -32, 60, 60, 60, 62, 64, 66, 66, 69, 78, 82, 87, 87, 88, 91, 96, 97, 97, 111, 114, 114, 126, 129, 136, 136, 159], "highest_longitudinal_frequency_at_gamma_cm-1": 170, "frequencies_at_zone_boundary_cm-1": {"q = (1/2, 1/2, 0)": [-27, 23, 37, 40, 47, 49, 54, 56, 62, 67, 71, 75, 79, 81, 81, 86, 87, 89, 91, 94, 101, 102, 111, 115, 118, 122, 135, 150, 158, 162], "q = (0, 0, 1) ≡ (1, 0, 0)": [-27, -27, 45, 45, 49, 52, 52, 53, 54, 56, 62, 62, 81, 85, 85, 86, 87, 92, 98, 99, 99, 109, 111, 121, 121, 128, 138, 138, 138, 162], "q = (1/2, 0, 1/2)": [34, 44, 49, 57, 60, 60, 64, 67, 69, 70, 72, 73, 85, 89, 93, 103, 107, 107, 113, 119, 120, 124, 128, 132, 139, 148, 154, 159, 159, 187]}, "dispersion_cm-1": {"(ζ, 0, 0)": {"ζ = 0": [-32, 0, 0, 0, 54, 60, 60, 62, 64, 64, 66, 69, 78, 82, 86, 87, 88, 91, 93, 97, 97, 111, 111, 114, 126, 129, 135, 136, 140, 159], "ζ = 1/2*": [-30, -8, 25, 35, 47, 53, 54, 59, 62, 65, 68, 74, 78, 81, 81, 85, 89, 90, 92, 96, 99, 107, 113, 115, 122, 126, 128, 146, 153, 161], "ζ = 1": [-27, -27, 45, 45, 49, 52, 52, 53, 54, 56, 62, 62, 81, 85, 85, 86, 87, 92, 98, 99, 99, 109, 111, 121, 121, 128, 138, 138, 138, 162]}, "(ζ, ζ, 0)": {"ζ = 0": [-32, 0, 0, 0, 54, 60, 60, 62, 64, 64, 66, 69, 78, 82, 86, 87, 88, 91, 93, 97, 97, 111, 111, 114, 126, 129, 135, 136, 140, 159], "ζ = 1/4*": [-9, 19, 36, 46, 49, 51, 54, 57, 59, 62, 68, 72, 74, 77, 82, 83, 87, 89, 91, 100, 100, 102, 108, 118, 122, 131, 136, 142, 149, 162], "ζ = 1/2": [-27, 23, 37, 40, 47, 49, 54, 56, 62, 67, 71, 75, 79, 81, 81, 86, 87, 89, 91, 94, 101, 102, 111, 115, 118, 122, 135, 150, 158, 162]}, "(0, 0, ζ)": {"ζ = 0": [-32, -32, 0, 0, 0, 60, 60, 60, 62, 64, 66, 66, 74, 82, 84, 87, 87, 88, 96, 97, 97, 111, 114, 114, 126, 129, 136, 136, 140, 170], "ζ = 1/6*": [-34, -32, 24, 28, 40, 60, 61, 65, 65, 67, 68, 71, 73, 87, 87, 94, 96, 96, 98, 99, 103, 118, 118, 121, 123, 130, 137, 140, 146, 174], "ζ = 1/2*": [-30, -29, 53, 57, 62, 63, 64, 65, 67, 67, 75, 76, 86, 97, 98, 107, 109, 111, 113, 118, 119, 124, 128, 131, 134, 151, 154, 154, 157, 186], "ζ = 1": [-27, -27, 45, 45, 49, 52, 52, 53, 54, 56, 62, 62, 81, 85, 85, 86, 87, 92, 98, 99, 99, 109, 111, 121, 121, 128, 138, 138, 138, 162]}}, "density_of_states": {"bin_width_cm-1": 10, "percent_of_modes": [0, 1, 2, 3, 5, 9, 13, 7, 7, 9, 9, 8, 7, 5, 4, 5, 2, 1, 1], "percent_imaginary": 1.9}, "mean_frequency_cm-1": null, "zero_point_energy_meV_per_atom": null, "vibrational_entropy_J_per_K_mol_atoms": null, "isochoric_heat_capacity_J_per_K_mol_atoms": null}, "ground_state": {"method": "r²SCAN+rVV10", "program": "our DFT code", "energy_above_hull_meV_per_atom": 54, "magnetic_order": "none"}, "notes_on_the_results": {"notes": ["There are imaginary modes at 3 of the 4 wavevectors that were calculated. The lowest calculated mode is 32i cm⁻¹ at Γ. It has 55% of its kinetic energy on Se, 24% on Ge and 21% on Sn, and moves the atoms mostly perpendicular to c. Ge moves furthest. So the crystal would distort at 0 K, unless zero-point motion prevents it. Heat can make such a structure stable, which harmonic phonons can't show.", "The sums over the modes don't count as values, since they need every mode to be real. With every imaginary mode, which is 1.9% of all, taken as a real one of the same size, the sums over the zone give a mean frequency of 92 cm⁻¹, a zero-point energy of 17.2 meV per atom, and at 298 K an entropy of 48.1 and a heat capacity of 24.5 J/(K·mol of atoms).", "The remaining notes are on the crystal's structure and ground state.", "In r²SCAN+rVV10, a gap as narrow as this crystal's is often half the real one, or less."]}, "run_times": {"this_property": ["Our DFT code, r²SCAN+rVV10 single point (10 atoms, 256 k-points): 25 s on 4 vCPUs (AMD EPYC).", "Our DFT code, r²SCAN+rVV10 single point, 71 runs: from 11 s (10 atoms, 256 k-points) to 1.9 min (20 atoms, 128 k-points) on 16 vCPUs, summing to 63 min.", "Our DFT code, r²SCAN DFPT permittivity and Born charges with their ground state (10 atoms, 160 k-points, 1,215-point k-mesh for the density and further k-points of its own for the field's response): 5.1 min on 16 vCPUs (Intel Xeon).", "phonopy, phonon spectrum and thermal properties from given force constants (10 atoms): 3 s on 4 vCPUs (AMD EPYC).", "phonopy, phonon density of states from given force constants (10 atoms): 2 s on 4 vCPUs (AMD EPYC).", "phonopy, phonon dispersion from given force constants (10 atoms): 1 s on 4 vCPUs (AMD EPYC).", "Together these used 18 vCPU-hours."]}}